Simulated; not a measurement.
{"formula": "CsIF8", "space_group": "P4/nmm", "property": "spin–orbit splittings at the band edges", "method": {"name": "r²SCAN with spin–orbit coupling", "program": "dft", "known_error": "In our tests on 11 semiconductors with no atom heavier than tellurium, r²SCAN's split-off energies were typically 5% under the measured ones (in Carrier and Wei, arXiv:cond-mat/0403409), while its gaps are usually too narrow, and its spin splittings have had only one test against measurement (Sakano et al., arXiv:1205.3005)."}, "notes": ["The bands, and so the gap, were made self-consistent with spin–orbit coupling, with no atom moved.", "The crystal has an inversion, which with time reversal keeps every level twofold, so no band's spins are split.", "Coordinates of k are in the reciprocal axes of the conventional cell.", "The remaining notes are on the crystal's structure and ground state.", "The gap of a halide in r²SCAN is typically 25 to 35% too narrow, by our tests."], "structure": {"origin_choice": 2, "cell": {"a": 7.861, "c": 5.154}, "sites": [["Cs", "2a", 0.75, 0.25, 0], ["I", "2c", 0.25, 0.25, 0.3854], ["F", "8i", 0.25, 0.0443, 0.583], ["F", "8j", 0.105, 0.105, 0.1817]], "relaxed_in": "r²SCAN", "starting_structure": "a guess, made by putting other elements into another crystal's structure, and relaxing or resizing it with learned potentials"}, "values": {"r²SCAN_gap_without_the_coupling_eV": 2.57, "r²SCAN_gap_with_the_coupling_eV": 2.58, "valence_top_at": "near k = (0, 0, 0.25)", "conduction_bottom_at": "Γ", "valence_spin_splitting_meV": 0, "valence_spin_splitting_coefficient_α_eV_Å": 0, "conduction_spin_splitting_meV": 0, "conduction_spin_splitting_coefficient_α_eV_Å": 0}, "ground_state": {"method": "r²SCAN", "program": "dft", "energy_above_hull_meV_per_atom": 0, "magnetic_order": "none"}, "notes_on_the_results": {"notes": ["Without the coupling, neither edge is a threefold level that lies clear of the other bands, so no split-off energy is given."]}, "run_times": {"this_property": ["r²SCAN+SOC single point with band energies (20 atoms, 24 k-points, with a search for the band edges over many further k-points): 13 s on 16 vCPUs (AMD EPYC)."]}}